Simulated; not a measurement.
{"formula": "C3H7N4Cl", "space_group": "C2/c", "property": "refractive index and optical absorption", "method": {"name": "r²SCAN+rVV10 by independent particles, moved to HSE06's gap, without excitons, local fields, phonons or spin–orbit coupling", "program": "dft", "known_error": "In our tests on three crystals of molecules or rare-gas atoms the refractive index was 6 to 9% too high, partly because their relaxed cells are denser than the measured ones."}, "notes": ["Local fields, which are strong in a molecule or a molecular ion, would lower the index most along its bonds, and can halve the birefringence.", "The onsets rest on HSE06's gap, which is too narrow in such crystals, and leave out excitons, which lower a real edge and so take back much of that error, or reverse it. In our two tests, that gap lay 0.3 and 0.4 eV above the measured edge of absorption.", "Coordinates of k are in the reciprocal axes of the conventional cell.", "The remaining notes are on the crystal's structure and ground state.", "In a crystal of molecules, the gap in r²SCAN+rVV10 was typically 35 to 45% narrower than by G₀W₀ in our tests."], "values": {"refractive_index_at_long_wavelengths": 1.71, "electronic_permittivity": 2.93, "refractive_index_at_589_nm": 1.74, "refractive_index_at_589_nm_by_polarisation": {"at 39° from c": 1.59, "along b": 1.79, "at 47° from a": 1.82}, "birefringence_at_long_wavelengths": 0.214, "birefringence_at_589_nm": 0.229, "abbe_number": 38, "onset_of_direct_absorption_at_1_per_μm_eV": 5.54, "onset_above_band_gap_eV": 0.18, "onset_of_direct_absorption_at_10_per_μm_eV": 5.73, "direct_absorption_at_589_nm_per_μm": 0, "efficiency_of_an_ideal_solar_cell_0.5_μm_thick_by_direct_absorption_percent": 0.0}, "structure": {"cell": {"a": 4.573, "b": 16.177, "c": 7.646, "beta": 97.59}, "sites": [["C", "4e", 0, 0.1474, 0.25], ["C", "8f", 0.12, 0.0168, 0.3132], ["H", "4e", 0, 0.2139, 0.25], ["H", "8f", -0.007, 0.3242, 0.5695], ["H", "8f", 0.1759, 0.3587, 0.4138], ["H", "8f", 0.2472, 0.0327, 0.8808], ["N", "8f", 0.0801, 0.3768, 0.5221], ["N", "8f", 0.1875, 0.0982, 0.3505], ["Cl", "4e", 0, 0.7993, 0.25]], "relaxed_in": "r²SCAN+rVV10", "starting_structure": "a measured one from the Crystallography Open Database"}, "ground_state": {"method": "r²SCAN+rVV10", "program": "dft", "energy_above_hull_meV_per_atom": 298, "magnetic_order": "none"}, "notes_on_the_results": {"notes": ["Every transition is moved up by 1.03 eV, which makes the least direct gap 5.54 eV, as in HSE06. The band gap in HSE06 is 5.37 eV, and without phonons nothing is absorbed between the two.", "The transition across r²SCAN+rVV10's least direct gap, at a point near k = (0.52, 0.2, −0.5), is weak: its Kane energy 2|p|²/m is 0.62 eV, as a mean over polarisations. The first transition at that point whose mean Kane energy is 1 eV or more lies 0.38 eV higher.", "Some polarisation reaches 1 per μm at 5.54 eV, and at 5.78 eV all of them do, a spread of 0.23 eV. The first polarisation lies at 32° from c and the last at 21° from a, 87° apart.", "Up to 13 eV, the mean ε₂, smoothed by 0.1 eV, has 5 peaks, of which the lowest in energy and the most prominent are 2.8 at 6.0 eV, 2.6 at 7.1 eV, 2.3 at 9.0 eV and 2.5 at 10.8 eV."]}, "run_times": {"this_property": ["HSE06 single point with band energies (30 atoms, 20 k-points, bands at 6 k-points): 18 s on 16 vCPUs (AMD EPYC).", "r²SCAN+rVV10 single point with independent-particle optics (30 atoms, 60 k-points, 117 bands, k·p interpolation between the k-points): 18 s on 16 vCPUs (AMD EPYC).", "r²SCAN+rVV10 single point with independent-particle optics (30 atoms, 60 k-points, 1 k-point for the optics, 48 empty bands): 13 s on 16 vCPUs (AMD EPYC).", "Together these used 13 vCPU-minutes."]}}